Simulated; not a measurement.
{"formula": "W5RuIr4", "space_group": "P4/mmm", "property": "electric field gradients and quadrupole couplings", "method": {"name": "r²SCAN", "program": "dft", "known_error": "These runs use's own PAW data, which differ from the ground state's."}, "notes": ["The gradients are for atoms at rest. Vzz is the tensor's principal value of largest size. A coupling is the size of eQVzz/h, for the isotope's tabulated quadrupole moment Q (Stone, IAEA, INDC(NDS)-0833, 2021). A site's number counts its element's sites in the structure's order.", "Spin–orbit coupling is left out, which can move the gradients at and beside W and Ir. In our tests it moved some heavy elements' by next to nothing, and Bi's in Bi₂Se₃ by over half.", "We haven't compared a gradient at W1, W2 and W3 with measurement, so the known error doesn't cover it."], "caution": "Some of these results are doubtful; see the notes after them.", "values": {"sites": {"W1": {"Vzz_1e21_V_per_m2": 6.25, "asymmetry": 0.0}, "W2": {"Vzz_1e21_V_per_m2": 6.47, "asymmetry": 0.0}, "W3": {"Vzz_1e21_V_per_m2": 4.07, "asymmetry": 0.0}, "Ru": {"Vzz_1e21_V_per_m2": null}, "Ir1": {"Vzz_1e21_V_per_m2": -4.67, "asymmetry": 0.0, "Vzz_axis": "along c", "isotope": "191Ir", "quadrupole_coupling_size_MHz": 92.1, "highest_NQR_line_MHz": 46.1}, "Ir2": {"Vzz_1e21_V_per_m2": -3.72, "asymmetry": 0.0, "Vzz_axis": "along c", "isotope": "191Ir", "quadrupole_coupling_size_MHz": 73.5, "highest_NQR_line_MHz": 36.7}}}, "structure": {"cell": {"a": 2.762, "c": 19.467}, "sites": [["W", "1a", 0, 0, 0], ["W", "2g", 0, 0, 0.2007], ["W", "2g", 0, 0, 0.4017], ["Ru", "1d", 0.5, 0.5, 0.5], ["Ir", "2h", 0.5, 0.5, 0.1003], ["Ir", "2h", 0.5, 0.5, 0.3001]], "relaxed_in": "r²SCAN", "starting_structure": "a calculated one from the Alexandria database"}, "ground_state": {"method": "r²SCAN", "program": "dft", "energy_above_hull_meV_per_atom": 44, "magnetic_order": "none"}, "notes_on_the_results": {"notes": ["In 10²¹ V/m², Vzz comes out as −0.25 (asymmetry 0.00) at Ru. That isn't given as a value, since it changes much with the k-points.", "By Löwdin's projections in the DFT code, Ir1's d orbitals hold 7.87 electrons, and dxy + dx²−y² − (dxz + dyz)/2 − dz² is +0.03, with z along the axis of Vzz; Ir2's d orbitals hold 7.88 electrons, and dxy + dx²−y² − (dxz + dyz)/2 − dz² is +0.02, with z along the axis of Vzz. These counts move charge from anions to cations, so they compare only between sites with like neighbours, and to about 0.03 electron. A positive imbalance makes Vzz more positive, but uneven p orbitals, which aren't counted, often outweigh it.", "The gradient at Ir1 and Ir2 is less sure than the known error says.", "At W1, W2 and W3, a coarser mesh of k-points may change the gradient by up to a quarter, or by 0.04 × 10²¹ V/m² where it is small."]}, "run_times": {"this_property": ["r²SCAN single point with electric field gradients (10 atoms, 2,646 k-points): 64 s on 4 vCPUs (Intel Xeon).", "r²SCAN single point with electric field gradients on a coarser k-mesh as a check (10 atoms, 1,296 k-points): 36 s on 4 vCPUs (Intel Xeon).", "r²SCAN single point (10 atoms, 676 k-points): 27 s on 4 vCPUs (Intel Xeon).", "Together these used 8.5 vCPU-minutes."]}}